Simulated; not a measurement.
{"formula": "Y5Bi3", "space_group": "P6_3/mcm", "property": "relaxed structure and formation energy", "method": {"name": "r²SCAN+rVV10", "program": "dft", "known_error": "On compounds with a large volume per atom in our tests, it missed measured formation enthalpies by 0.06 eV per atom and volumes by 1.7% on average. Its competing phases and elements may have used any of our builds. Put on one zero, their energies agreed within 0.13 meV per atom in nine of ten, but about one magnetic run in fifty ended in another state."}, "notes": ["A learned potential took the relaxation's first steps, and DFT finished it. No distortion of lower symmetry was looked for, except any that an order of spins or orbitals brings, so the crystal may be unstable against one.", "The values with spin–orbit coupling rest on a further run, with no atom moved and the spins started along c. All the others leave it out. In our tests on four compounds of Pb, formation energies lay 0.12 eV per atom below measured enthalpies on average without the coupling, and 0.03 below with it.", "The hull is built from a list of measured and predicted phases of these elements, in the same method. Most of those were relaxed by a learned potential and then loosely by DFT, which in a few left the potential's cell as it was.", "In our tests the cohesive energies of 22 transition metals missed by 0.4 eV per atom on average, and a compound carries its elements' errors in proportion.", "Without spin–orbit coupling, which lowers free atoms of Tl, Pb, Bi and Po, the cohesive energy is too high.", "The states at the Fermi level are averaged over about 0.1 eV.", "A label such as Y1 counts that element's sites, in the structure's order.", "The formation energy is relative to hcp Y (ferromagnetic in r²SCAN+rVV10, unlike the real metal; the moments lower that metal by about 40 meV per Y atom) and rhombohedral Bi."], "caution": "Some of these results are doubtful; see the notes after them.", "structure": {"cell": {"a": 9.131, "c": 6.374}, "sites": [["Y", "4d", "1/3", "2/3", 0], ["Y", "6g", 0.2457, 0, 0.25], ["Bi", "6g", 0.6123, 0, 0.25]], "relaxed_in": "r²SCAN+rVV10", "before_relaxation": {"source": "a calculated one from the Open Quantum Materials Database", "space_group": "P6_3/mcm", "cell": {"a": 9.167, "c": 6.393}, "sites": [["Y", "4d", "1/3", "2/3", 0], ["Y", "6g", 0.2445, 0, 0.25], ["Bi", "6g", 0.6111, 0, 0.25]]}}, "values": {"formation_energy_eV_per_atom": -0.889, "energy_above_hull_meV_per_atom": 0, "cohesive_energy_eV_per_atom": 4.56, "band_gap_eV": 0.0, "states_at_fermi_level_per_eV_per_atom": 0.61, "unenhanced_sommerfeld_coefficient_mJ_per_K2_per_mol_of_atoms": 1.43, "density_g_per_cm3": 7.73, "volume_Å3_per_atom": 28.76, "magnetic_order": "ferromagnetic", "kind_of_order_is_decided_in_this_method": false, "net_moment_μB_per_formula_unit": 1.26, "formation_energy_with_spin_orbit_eV_per_atom": -0.858, "band_gap_with_spin_orbit_eV": 0.0, "states_at_fermi_level_with_spin_orbit_per_eV_per_atom": 0.62, "dimensions_of_bonding": 3, "is_polar": false, "nearest_neighbours_Å": {"Y–Bi": 3.1, "Y–Y": 3.19}, "neighbours": {"Y1": "8 Y (2 at 3.19 and 6 at 3.86 Å) and 6 Bi at 3.25 Å", "Y2": "5 Bi (2 at 3.10, 1 at 3.35 and 2 at 3.44 Å) and 10 Y (4 at 3.86, 2 at 3.89 and 4 at 3.90 Å)", "Bi": "9 Y at 3.10 to 3.44 Å"}, "shortest_distances_of_other_pairs_Å": {"Bi–Bi": 3.79}, "lowest_mixture_of_other_formulas": [{"formula": "Y2Bi", "space_group": "P4/nmm", "share_of_atoms": 0.75, "formation_energy_eV_per_atom": -0.79, "structure_is_from": "OQMD"}, {"formula": "YBi", "space_group": "Fm-3m", "share_of_atoms": 0.25, "formation_energy_eV_per_atom": -1.141, "structure_is_from": "the Materials Project"}], "energy_above_that_mixture_meV_per_atom": -11}, "measured": ["Measured on Y5Bi3 (Pnma): volume 28.87 Å³/atom (diffraction)."], "notes_on_the_results": {"notes": ["Another structure of this formula, a measured one (COD 2107306) in space group Pnma, lies 1 meV per atom below the crystal, which counts as a tie, and its volume is about 2% larger.", "The relaxed crystal is itself among the listed phases, one built by analogy with a form of Tb₅Bi₃.", "The magnetic order is undecided, since the lowest states are too close to rank with confidence. DFT often gives a metal weak moments that the real one lacks, so this one's may not be real."]}, "run_times": {"relaxation_and_ground_state": ["The learned potential PET-MAD, first guess at the structure, which DFT may not use (16 atoms): 17 s on 4 vCPUs (AMD EPYC).", "r²SCAN+rVV10 single point, 2 runs (16 atoms): 10 s (96 k-points, light settings) and 23 s (36 k-points, spin-polarised) on 4 vCPUs (AMD EPYC).", "r²SCAN+rVV10 single point, 8 runs (spin-polarised): from 16 s (16 atoms, 96 k-points, light settings) to 2.8 min (32 atoms, 48 k-points, light settings) on 16 vCPUs, summing to 8.9 min.", "r²SCAN+rVV10 relaxation (16 atoms, 96 k-points, spin-polarised, 4 steps): 31 s on 16 vCPUs (Intel Xeon).", "r²SCAN+rVV10 single point, 7 runs (spin-polarised, light settings): from 69 s (16 atoms, 96 k-points) to 11 min (32 atoms, 48 k-points) on 16 vCPUs, summing to 25 min.", "r²SCAN+rVV10 single point with band energies (16 atoms, 288 k-points, bands at 78 k-points, spin-polarised): 68 s on 16 vCPUs (Intel Xeon).", "r²SCAN+rVV10 single point with density of states (16 atoms, 80 k-points, 640-point k-mesh for the density of states, spin-polarised): 37 s on 16 vCPUs (Intel Xeon).", "r²SCAN+rVV10+SOC single point with density of states (16 atoms, 80 k-points, 640-point k-mesh for the density of states): 2.5 min on 16 vCPUs (Intel Xeon).", "Together these used 10 vCPU-hours."]}}